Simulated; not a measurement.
{"series": "W((CH3)3CN)2(N(CH3)2)2* → W((CH3)3CN)2(CH3NCH2)(N(CH3)2)* + H*, on the clean faces of conductors", "what_changes": "the face", "about": "These values are gathered from the members' own records, and the series may have further members that aren't given here. A pair of members is compared in the methods that have both. The methods disagree on it if two put it in opposite orders, each by more than any stated margin, and it's otherwise too close to tell if one is within that margin. Signs are counted likewise. A percentage is null where the mean size is within the margin. Agreement between methods doesn't show that they're right.", "quantities": [{"quantity": "the reaction's energy, in eV", "methods_and_checks": ["Plane-wave PAW DFT. rev-vdW-DF2 made the structures and vibrations, from starts that learned potentials proposed, and r²SCAN+rVV10, optB88-vdW and RPBE are single points on those structures. optB88-vdW is close kin to rev-vdW-DF2, so their agreement shows little, and RPBE has no dispersion, so it binds large fragments too weakly. A star marks what is adsorbed. Each fragment is alone in its cell on a clean face, where a film that grows is crowded and rough. Energies are electronic, with no zero-point energy unless they say so. Against 9 binding energies of H, O and small molecules on Ru, Rh and Ir, derived from measurements, the mean absolute error was 0.33 eV (29% of the mean size) in rev-vdW-DF2, 0.49 (43%) in r²SCAN+rVV10, 0.33 (29%) in optB88-vdW and 0.29 (25%) in RPBE. In rev-vdW-DF2, all of them were too strong. RPBE's error is mostly that of NH₃ and two alkanes, which it binds too weakly or not at all. In rev-vdW-DF2, 7 differences between them of over 0.2 eV (0.61 on average) were 25% off, and 100% had the right sign. So rev-vdW-DF2 missed our pass mark (0.2 eV and 25%, with differences under 50% off and 85% right in sign). Trends between faces are barely tested. No measured case had a halogen, a precursor or a large ligand, or was on Mo or a compound. In all 26 whole reactions that were checked against tabulated enthalpies (of metal halides, carbonyls and RuO₄), all four methods put the way from the gaseous precursor to the film too far uphill, by a mean 1.6 to 1.9 eV a molecule (47% to 57% of the mean size). Their spread doesn't show this error, and how it's shared among the steps is unknown."], "members": [{"member": "W(110)", "rev-vdW-DF2": -1.07, "r²SCAN+rVV10": -1.29, "optB88-vdW": -0.92, "RPBE": -1.03}, {"member": "tetragonal WSi₂(112)", "rev-vdW-DF2": -0.06, "r²SCAN+rVV10": -0.12, "optB88-vdW": -0.01, "RPBE": 0.02}], "agreement": {"margin": 0.05, "all methods but RPBE": {"on_each_member's_sign": {"agree": 1, "disagree": 0, "too_close_to_tell": 1}, "on_each_pair's_order": {"agree": 1, "disagree": 0}}, "all methods": {"on_each_member's_sign": {"agree": 1, "disagree": 0, "too_close_to_tell": 1}, "on_each_pair's_order": {"agree": 1, "disagree": 0}}, "r²SCAN+rVV10 against rev-vdW-DF2": {"on_each_member's_sign": {"agree": 2, "disagree": 0}, "on_each_pair's_order": {"agree": 1, "disagree": 0}, "mean_difference": -0.14, "mean_absolute_difference_as_percent_of_the_mean_size": 24.8, "mean_absolute_difference_in_changes_between_members_as_percent_of_their_mean_size": 15.8}, "optB88-vdW against rev-vdW-DF2": {"on_each_member's_sign": {"agree": 1, "disagree": 0, "too_close_to_tell": 1}, "on_each_pair's_order": {"agree": 1, "disagree": 0}, "mean_difference": 0.1, "mean_absolute_difference_as_percent_of_the_mean_size": 17.7, "mean_absolute_difference_in_changes_between_members_as_percent_of_their_mean_size": 9.9}, "RPBE against rev-vdW-DF2": {"on_each_member's_sign": {"agree": 1, "disagree": 0, "too_close_to_tell": 1}, "on_each_pair's_order": {"agree": 1, "disagree": 0}, "mean_difference": 0.06, "mean_absolute_difference_as_percent_of_the_mean_size": 10.6, "mean_absolute_difference_in_changes_between_members_as_percent_of_their_mean_size": 4.0}}}, {"quantity": "the barrier, as the rise from the reactants to the highest of them, the top and the products, in eV", "methods_and_checks": ["Plane-wave PAW DFT. rev-vdW-DF2 made the structures and vibrations, from starts that learned potentials proposed, and r²SCAN+rVV10, optB88-vdW and RPBE are single points on those structures. optB88-vdW is close kin to rev-vdW-DF2, so their agreement shows little, and RPBE has no dispersion, so it binds large fragments too weakly. A star marks what is adsorbed. Each fragment is alone in its cell on a clean face, where a film that grows is crowded and rough. Energies are electronic, with no zero-point energy unless they say so. Against 15 barriers of small molecules on Ru, Rh, Ir and NiAl, derived from measurements (three are those of functionals that match molecular beams, one of them RPBE), the mean absolute error was 0.41 eV (46% of the mean size) in rev-vdW-DF2, 0.50 (55%) in r²SCAN+rVV10, 0.35 (39%) in optB88-vdW and 0.16 (18%) in RPBE. On average rev-vdW-DF2 put the 7 from the gas 0.56 eV (77%) too low, the 5 splittings on the surface 0.29 eV (31%) too low and the 3 recombinations 0.28 eV (22%) too high. In rev-vdW-DF2, 29 differences between them of over 0.2 eV (0.87 on average) were 58% off, and 86% had the right sign. So rev-vdW-DF2 missed our pass mark (0.2 eV and 25%, with differences under 50% off and 85% right in sign). RPBE met it. Trends between faces are barely tested. No measured case had a halogen, a precursor or a large ligand, or was on Mo or a silicide. In all 26 whole reactions that were checked against tabulated enthalpies (of metal halides, carbonyls and RuO₄), all four methods put the way from the gaseous precursor to the film too far uphill, by a mean 1.6 to 1.9 eV a molecule (47% to 57% of the mean size). Their spread doesn't show this error, and how it's shared among the steps is unknown."], "members": [{"member": "W(110)", "rev-vdW-DF2": 0.54, "r²SCAN+rVV10": 0.51, "optB88-vdW": 0.7, "RPBE": 0.88}, {"member": "tetragonal WSi₂(112)", "rev-vdW-DF2": 1.73, "r²SCAN+rVV10": 1.91, "optB88-vdW": 1.78, "RPBE": 1.92}], "agreement": {"margin": 0.05, "all methods but RPBE": {"on_each_member's_sign": {"agree": 2, "disagree": 0}, "on_each_pair's_order": {"agree": 1, "disagree": 0}}, "all methods": {"on_each_member's_sign": {"agree": 2, "disagree": 0}, "on_each_pair's_order": {"agree": 1, "disagree": 0}}, "r²SCAN+rVV10 against rev-vdW-DF2": {"on_each_member's_sign": {"agree": 2, "disagree": 0}, "on_each_pair's_order": {"agree": 1, "disagree": 0}, "mean_difference": 0.075, "mean_absolute_difference_as_percent_of_the_mean_size": 9.3, "mean_absolute_difference_in_changes_between_members_as_percent_of_their_mean_size": 17.6}, "optB88-vdW against rev-vdW-DF2": {"on_each_member's_sign": {"agree": 2, "disagree": 0}, "on_each_pair's_order": {"agree": 1, "disagree": 0}, "mean_difference": 0.105, "mean_absolute_difference_as_percent_of_the_mean_size": 9.3, "mean_absolute_difference_in_changes_between_members_as_percent_of_their_mean_size": 9.2}, "RPBE against rev-vdW-DF2": {"on_each_member's_sign": {"agree": 2, "disagree": 0}, "on_each_pair's_order": {"agree": 1, "disagree": 0}, "mean_difference": 0.265, "mean_absolute_difference_as_percent_of_the_mean_size": 23.3, "mean_absolute_difference_in_changes_between_members_as_percent_of_their_mean_size": 12.6}}}]}